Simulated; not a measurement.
{"material": "amorphous SiO₂/largely crystalline HfO₂ with an oxide layer of 75% Al and 25% Te", "family": "dipole layers between amorphous silica and largely crystalline hafnia", "design": {"dopant": "Al", "codopant": "Te", "share": 25}, "added_cations_1e14_per_cm2": {"Al": 5.44, "Te": 1.81}, "method": "Learned potentials made this structure. NEP89 quenched the two films, and PET-MAD relaxed them, and then, with every mass set to 25 u, melted the middle of the stack at 5000 K, held it at 3200 K for 4.5 ps, cooled it to 1400 K in 9 ps and then to 100 K, and relaxed it. r²SCAN at 500 eV (PAW, Γ point, dipole correction) then relaxed it for up to 12 steps, towards 0.12 eV/Å. Atoms tagged 0 stayed where the potentials put them, and those tagged 2 moved as one body. The undoped stacks' and crystalline oxides' values were calculated beforehand in the DFT code, with the same PAW files. A threshold shift is the vacuum step of a blank, which is the same stack with a layer of HfO₂, less this stack's.", "check_against_measurements": "This method missed its check: for six elements, differences between mean shifts were 0.32 V off, where 0.25 was allowed and predicting no change gives 0.44. That supports a large change's direction, and not its size. The other quantities are unchecked. Measured with Al alone, in other stacks: +40 mV for each 10¹⁴/cm² (Suarez-Segovia et al., IEEE Electron Device Letters), and +0.12 V for 0.56 nm of its oxide (Zheng et al., IEEE Transactions on Electron Devices, 2022). No measured shift was compared for Te.", "limits": "There is no silicon channel, gate metal or fixed charge, and the layer was put at the interface by hand. The potentials have no explicit long-range electrostatics. PET-MAD's energies favour large dipoles more than r²SCAN's do, so it probably exaggerates differences between layers. The slab's free faces can set its gap. The melt's height is fixed by an assumed volume for each oxide, which the added thickness mostly repeats.", "note": "This is one small glass. Its step scatters from glass to glass by 0.6 to 1.2 V, depending on the layer, so only the mean of many is a prediction. A state's shares are as the DFT code divides it among the atoms, and another division would give other shares.", "zero_of_the_shifts": "The blank only adds HfO₂ to HfO₂, which should shift nothing, yet its vacuum step lies 0.26 ± 0.05 V from that of the stack with no layer, for an unknown cause. So the zero of these shifts is unsure by about that much, and those from the blank were mostly more negative than the measured ones. This layer's mean shift is negative from the blank and positive from the stack with no layer, so the calculation doesn't show which way it moves a threshold.", "threshold_shift_of_all_cells_V": {"mean": -0.056, "standard_error": 0.079, "cells": 127, "mean_from_the_stack_with_no_layer": 0.21}, "r2SCAN": {"vacuum_step_hafnia_less_silica_eV": -1.418, "slab_gap_eV": 3.663, "highest_filled_state_shares": {"O": 0.94, "Si": 0.0, "Hf": 0.05, "Te": 0.0, "Al": 0.0}, "lowest_empty_state_shares": {"O": 0.42, "Si": 0.04, "Hf": 0.0, "Te": 0.53, "Al": 0.0}, "threshold_shift_V": 0.049, "largest_force_left_eV_per_angstrom": 0.089, "dopants": {"Al": {"effective_coordination_number": 4.07, "oxygen_bond_angstrom": 1.779, "share_of_its_oxygens_on_Si": 0.23, "share_of_its_oxygens_on_Hf": 0.68}, "Te": {"effective_coordination_number": 2.98, "oxygen_bond_angstrom": 1.872, "share_of_its_oxygens_on_Si": 0.33, "share_of_its_oxygens_on_Hf": 0.17}}, "Si_O_Si_bridges": 41, "oxygens_on_one_Si": 14, "O_O_bonds": 0}, "structure_from_the_learned_potentials": {"cell_angstrom": [10.5, 10.5, 29.0], "elements": "O O Si O O O O Si Si O O Si O O O Si O O Si Si Si O O Si O O O Si O O Si Si O O O O O Si Si O O O Si Si O O Si O O Si O O O O O O O O O Si O Si Si O O O O Si Si O O Si Hf O O O Hf Hf O O O Hf O Hf O Hf Hf O O Hf Hf O O O O Hf O O O O Hf Hf O Hf Hf O O O O O O O O O Hf Hf Hf Hf O O O O O Hf O O Hf O O O O Hf O O O Hf Hf O O O Hf O O O O O Te O O O O Al Al O O Al O Te O Al O Al Al O O", "tags": "100010111010110001101101111100110011101101010001000101011110010100001000112212121111212222222122211212122112112211121222122111111112122211221221111111111111111111111", "positions_angstrom": [[9.443, 2.267, 10.827], [0.514, 7.755, 8.054], [7.578, 5.099, 6.092], [5.448, 2.96, 7.447], [10.152, 10.141, 10.939], [6.96, 9.418, 5.875], [8.646, 7.67, 11.292], [9.735, 3.731, 11.497], [2.584, 0.537, 9.506], [1.35, 4.02, 5.508], [3.631, 8.347, 12.292], [0.034, 3.964, 6.492], [1.235, 1.417, 9.673], [6.106, 8.468, 13.077], [3.249, 5.728, 5.738], [6.077, 6.374, 8.346], [7.47, 6.648, 5.519], [2.421, 6.479, 14.571], [10.207, 1.046, 10.093], [3.808, 7.034, 6.502], [3.354, 5.448, 13.699], [6.749, 6.299, 9.876], [5.039, 7.69, 5.674], [0.033, 1.635, 16.396], [1.243, 8.523, 15.544], [7.905, 9.735, 9.912], [6.647, 1.905, 10.264], [4.654, 7.936, 13.487], [6.71, 7.757, 7.779], [0.316, 5.029, 7.684], [6.678, 0.268, 9.823], [2.516, 9.532, 12.288], [4.504, 6.445, 7.876], [2.979, 3.756, 7.579], [9.885, 3.574, 13.052], [2.821, 10.409, 10.965], [8.52, 4.833, 11.177], [4.164, 3.02, 8.404], [8.352, 6.293, 10.416], [0.048, 0.286, 15.409], [4.05, 3.232, 5.256], [0.678, 4.12, 10.843], [5.555, 2.891, 5.84], [8.767, 9.298, 11.205], [9.461, 0.794, 8.686], [3.743, 1.508, 8.812], [9.966, 0.881, 7.157], [5.732, 10.183, 11.024], [0.534, 10.145, 6.844], [2.902, 4.169, 5.988], [2.411, 9.718, 8.584], [3.543, 4.108, 14.514], [6.595, 4.036, 5.328], [4.306, 2.372, 12.164], [0.008, 2.388, 6.88], [2.82, 0.167, 13.46], [5.78, 0.579, 13.509], [1.733, 6.156, 9.817], [9.543, 6.276, 9.348], [0.559, 6.25, 8.695], [9.084, 4.483, 5.927], [6.398, 9.967, 12.552], [1.488, 8.949, 7.498], [4.594, 3.826, 9.779], [8.576, 0.774, 6.347], [6.12, 1.372, 5.665], [6.996, 5.216, 7.628], [7.029, 0.372, 6.601], [1.482, 5.455, 11.301], [2.605, 8.134, 6.612], [6.599, 0.377, 8.226], [6.583, 7.89, 6.155], [2.167, 10.478, 15.517], [9.303, 8.049, 14.605], [6.576, 5.608, 23.736], [1.657, 0.36, 21.93], [3.806, 3.923, 19.382], [2.768, 9.107, 22.212], [5.477, 5.251, 19.404], [9.434, 3.858, 21.732], [5.698, 3.312, 16.009], [0.505, 7.359, 13.931], [8.037, 4.194, 14.874], [0.331, 3.1, 20.079], [4.134, 2.11, 23.701], [9.673, 8.95, 16.303], [0.181, 0.357, 23.318], [4.187, 0.361, 21.736], [9.382, 2.11, 23.692], [2.771, 2.11, 22.221], [8.018, 5.607, 22.209], [9.381, 5.613, 23.688], [6.577, 9.103, 23.737], [2.379, 2.624, 20.119], [1.325, 2.108, 23.744], [5.432, 0.354, 23.321], [4.184, 3.857, 21.737], [8.316, 9.083, 19.989], [2.294, 8.794, 19.928], [6.903, 3.856, 21.93], [3.143, 7.63, 16.316], [5.431, 7.355, 23.315], [2.862, 9.492, 17.121], [5.432, 3.856, 23.322], [8.02, 2.107, 22.214], [8.147, 5.469, 20.152], [2.819, 5.624, 20.089], [1.654, 3.858, 21.931], [3.654, 0.745, 18.803], [5.459, 2.6, 19.685], [9.431, 7.357, 21.725], [6.904, 0.356, 21.927], [0.183, 3.991, 18.426], [4.589, 6.972, 17.402], [7.068, 3.862, 19.476], [0.179, 3.858, 23.32], [5.183, 0.472, 19.829], [2.768, 5.61, 22.215], [1.323, 5.61, 23.738], [9.435, 0.362, 21.73], [9.506, 7.111, 17.427], [4.182, 7.355, 21.731], [6.576, 2.104, 23.741], [1.84, 10.431, 18.76], [8.442, 2.351, 20.036], [0.275, 6.412, 19.547], [9.01, 0.453, 18.953], [3.387, 3.783, 17.502], [1.935, 6.712, 17.72], [5.382, 8.869, 19.4], [7.126, 7.303, 18.507], [0.179, 7.357, 23.312], [8.07, 9.536, 17.267], [1.65, 7.358, 21.92], [4.134, 9.106, 23.687], [8.018, 9.107, 22.207], [8.962, 7.184, 19.478], [1.143, 8.875, 12.745], [6.902, 7.357, 21.919], [1.326, 9.105, 23.737], [0.33, 5.641, 17.317], [9.383, 9.108, 23.682], [4.132, 5.61, 23.692], [0.495, 6.247, 12.278], [6.909, 0.418, 18.899], [9.267, 1.561, 17.358], [5.678, 3.222, 11.241], [0.01, 5.609, 15.305], [3.627, 1.568, 15.28], [0.349, 1.191, 19.606], [4.125, 8.641, 14.851], [3.923, 3.192, 15.957], [6.982, 9.1, 18.59], [4.764, 6.304, 13.604], [2.854, 5.196, 12.153], [9.787, 4.118, 14.653], [0.024, 9.602, 18.184], [6.784, 4.821, 16.077], [8.02, 10.022, 12.457], [1.896, 7.067, 19.56], [1.519, 1.257, 17.051], [5.445, 7.0, 18.904], [4.216, 1.295, 13.616], [0.165, 3.015, 15.645], [7.692, 4.234, 17.642]]}, "structure_after_r2SCAN": {"cell_angstrom": [10.5, 10.5, 29.0], "elements": "O O Si O O O O Si Si O O Si O O O Si O O Si Si Si O O Si O O O Si O O Si Si O O O O O Si Si O O O Si Si O O Si O O Si O O O O O O O O O Si O Si Si O O O O Si Si O O Si Hf O O O Hf Hf O O O Hf O Hf O Hf Hf O O Hf Hf O O O O Hf O O O O Hf Hf O Hf Hf O O O O O O O O O Hf Hf Hf Hf O O O O O Hf O O Hf O O O O Hf O O O Hf Hf O O O Hf O O O O O Te O O O O Al Al O O Al O Te O Al O Al Al O O", "tags": "100010111010110001101101111100110011101101010001000101011110010100001000112212121111212222222122211212122112112211121222122111111112122211221221111111111111111111111", "positions_angstrom": [[9.463, 2.221, 10.853], [0.514, 7.755, 8.054], [7.578, 5.099, 6.092], [5.448, 2.96, 7.447], [10.18, 10.089, 10.883], [6.96, 9.418, 5.875], [8.664, 7.637, 11.267], [9.73, 3.699, 11.496], [2.618, 0.523, 9.516], [1.35, 4.02, 5.508], [3.792, 8.335, 12.35], [0.034, 3.964, 6.492], [1.262, 1.383, 9.716], [6.276, 8.273, 12.928], [3.249, 5.728, 5.738], [6.077, 6.374, 8.346], [7.47, 6.648, 5.519], [2.482, 6.698, 14.445], [10.224, 1.017, 10.092], [3.808, 7.034, 6.502], [3.281, 5.498, 13.665], [6.747, 6.278, 9.871], [5.039, 7.69, 5.674], [-0.056, 1.866, 16.386], [1.287, 8.761, 15.394], [7.93, 9.689, 9.857], [6.668, 1.864, 10.282], [4.846, 7.77, 13.456], [6.71, 7.757, 7.779], [0.316, 5.029, 7.684], [6.708, 0.237, 9.817], [2.674, 9.502, 12.264], [4.504, 6.445, 7.876], [2.979, 3.756, 7.579], [9.856, 3.56, 13.063], [2.976, 10.405, 10.955], [8.514, 4.791, 11.149], [4.164, 3.02, 8.404], [8.352, 6.261, 10.403], [-0.035, 0.55, 15.348], [4.05, 3.232, 5.256], [0.661, 4.113, 10.844], [5.555, 2.891, 5.84], [8.798, 9.255, 11.146], [9.461, 0.794, 8.686], [3.743, 1.508, 8.812], [9.966, 0.881, 7.157], [5.777, 10.114, 11.004], [0.534, 10.145, 6.844], [2.902, 4.169, 5.988], [2.411, 9.718, 8.584], [3.21, 4.202, 14.557], [6.595, 4.036, 5.328], [4.464, 2.358, 12.249], [0.008, 2.388, 6.88], [2.935, 0.101, 13.486], [5.816, 0.353, 13.543], [1.722, 6.16, 9.815], [9.536, 6.255, 9.329], [0.559, 6.25, 8.695], [9.084, 4.483, 5.927], [6.46, 9.829, 12.51], [1.488, 8.949, 7.498], [4.6, 3.781, 9.8], [8.576, 0.774, 6.347], [6.12, 1.372, 5.665], [6.996, 5.216, 7.628], [7.029, 0.372, 6.601], [1.436, 5.468, 11.29], [2.605, 8.134, 6.612], [6.599, 0.377, 8.226], [6.583, 7.89, 6.155], [2.049, 10.729, 15.434], [9.354, 8.232, 14.503], [6.592, 5.758, 23.657], [1.673, 0.51, 21.851], [3.856, 4.065, 19.342], [2.784, 9.257, 22.133], [5.518, 5.407, 19.438], [9.45, 4.008, 21.652], [5.678, 3.54, 15.574], [0.54, 7.483, 13.843], [8.018, 4.658, 14.757], [0.341, 3.234, 20.036], [4.149, 2.26, 23.621], [9.662, 9.086, 16.234], [0.197, 0.506, 23.238], [4.203, 0.51, 21.657], [9.398, 2.259, 23.612], [2.787, 2.259, 22.142], [8.034, 5.757, 22.129], [9.396, 5.762, 23.608], [6.593, 9.253, 23.657], [2.406, 2.759, 20.042], [1.34, 2.258, 23.665], [5.448, 0.504, 23.242], [4.2, 4.007, 21.658], [8.355, 9.22, 19.915], [2.292, 8.916, 19.776], [6.919, 4.005, 21.85], [3.177, 7.862, 16.267], [5.447, 7.504, 23.235], [2.86, 9.75, 16.966], [5.448, 4.006, 23.243], [8.035, 2.256, 22.135], [8.198, 5.6, 20.059], [2.823, 5.769, 19.989], [1.67, 4.008, 21.852], [3.696, 0.868, 18.754], [5.503, 2.752, 19.649], [9.447, 7.506, 21.646], [6.92, 0.506, 21.848], [0.188, 4.133, 18.408], [4.378, 7.268, 17.669], [7.092, 4.014, 19.386], [0.195, 4.007, 23.24], [5.229, 0.635, 19.784], [2.784, 5.759, 22.135], [1.339, 5.76, 23.659], [9.451, 0.511, 21.65], [9.479, 7.209, 17.298], [4.198, 7.505, 21.651], [6.592, 2.254, 23.661], [1.867, 10.61, 18.681], [8.47, 2.5, 19.976], [0.306, 6.6, 19.408], [9.03, 0.582, 18.929], [3.594, 3.88, 17.444], [1.875, 6.793, 17.493], [5.452, 9.054, 19.487], [7.088, 7.449, 18.479], [0.195, 7.507, 23.232], [8.072, 9.63, 17.2], [1.666, 7.508, 21.84], [4.15, 9.255, 23.608], [8.034, 9.256, 22.127], [8.982, 7.322, 19.374], [1.256, 8.87, 12.557], [6.918, 7.507, 21.84], [1.341, 9.254, 23.657], [0.286, 5.714, 17.175], [9.399, 9.258, 23.603], [4.148, 5.76, 23.613], [0.437, 6.26, 12.253], [6.943, 0.564, 18.827], [9.195, 1.714, 17.35], [5.745, 3.222, 11.23], [0.068, 5.794, 15.155], [3.671, 1.656, 15.219], [0.372, 1.327, 19.546], [4.55, 8.366, 14.917], [3.932, 3.3, 15.848], [6.984, 9.246, 18.536], [4.807, 6.126, 13.5], [2.805, 5.219, 12.122], [9.739, 4.34, 14.564], [0.059, 9.762, 18.064], [6.68, 5.052, 15.95], [8.07, 10.003, 12.392], [1.949, 7.189, 19.332], [1.46, 1.514, 16.994], [5.427, 7.19, 19.036], [4.343, 1.22, 13.636], [-0.017, 3.325, 15.754], [7.519, 4.326, 17.487]]}, "run_times": ["melt and quench of 2 cells with the learned potential PET-MAD, 64 runs (165 atoms): 1,908 to 4,987 s each on 4 vCPUs (AMD EPYC, Intel Xeon).", "r²SCAN relaxation, 128 runs (165 atoms): 108 to 736 s each on 16 vCPUs (AMD EPYC, Intel Xeon).", "HSE06 single point, 4 runs (165 atoms): 373 to 729 s each on 16 vCPUs (AMD EPYC, Intel Xeon)."]}